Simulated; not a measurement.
{"formula": "KLiReF6", "space_group": "P-31c", "property": "orbital make-up of the electronic states", "method": {"name": "r²SCAN, with Löwdin's projections of the states", "program": "our DFT code", "known_error": "In our tests on 61 crystals, our DFT code and VASP agreed within 0.05 eV on a centre and 1 point on a share nine times in ten, but another choice of orbitals often changes a share by 10 to 60% of itself, and typically moves a centre by 0.1 eV, or by 0.3 for an early metal's d and 0.7 for a metal's p."}, "notes": ["Our DFT code projects the states on free atoms' orbitals, made orthogonal by Löwdin's method, and our own script averages over energy, so counts and shares are approximate.", "A shell's centre is the mean energy of the middle 80% of its filled states, over all its element's atoms, and its marks are the means around their 10% and 90% points. Its count includes its share of the bonds, so a formally empty shell has one too.", "What a shell has below the lowest energy that is counted, as in the 2s bands of N, O and F, is left out, so its count can be short.", "Energies are from the valence-band top, and states are counted down to −12 eV, or −17 for K 3p. A shell may have gaps between its marks, so its centre is a mean and needn't be a level. Weight in a distant band can pull a mark far out, and the centre too.", "The shares of the highest filled and the lowest empty state are means over any states that are degenerate with them. Those within 0.3 eV can differ, since a flatter band nearby can outweigh that state.", "The rest of the states lies in shells that aren't named, such as most elements' outer s, or in no orbital, as between the atoms. Most metals' empty p shells aren't projected on, so their neighbours' counts and shares take in part of that weight.", "These states are calculated without spin–orbit coupling, which would split Re 5d.", "The remaining notes are on the crystal's structure and ground state.", "With spin–orbit coupling a gap in r²SCAN is usually too narrow, so it needn't be nearer the real one than the gap without.", "The magnetic orders were compared without spin–orbit coupling, which is strong on Re, and can change which is lowest.", "r²SCAN can choose the wrong magnetic order, or give one to a crystal that really has none."], "caution": "The crystal's structure or ground state is in some doubt; see the notes after the results.", "values": {"filled_shells": {"K 3p": {"electrons_per_atom": 6.0, "centre_eV": -12.33, "lower_mark_eV": -12.4, "upper_mark_eV": -12.3}, "Re 5d": {"electrons_per_atom": 4.3, "centre_eV": -3.45, "lower_mark_eV": -7.0, "upper_mark_eV": 0.0}, "F 2p": {"electrons_per_atom": 5.6, "centre_eV": -5.11, "lower_mark_eV": -6.9, "upper_mark_eV": -4.1}}, "shares_within_0.3_eV_of_the_valence_band_top_percent": {"Re 5d": 69, "F 2p": 29, "the rest": 2}, "shares_within_0.3_eV_of_the_conduction_band_bottom_percent": {"Re 5d": 82, "F 2p": 17, "the rest": 2}, "shares_of_the_highest_filled_state_percent": {"Re 5d": 69, "F 2p": 30, "the rest": 2}, "shares_of_the_lowest_empty_state_percent": {"Re 5d": 82, "F 2p": 15, "the rest": 3}, "other_spins_edge_below_the_valence_band_top_eV": 3.91, "other_spins_edge_above_the_conduction_band_bottom_eV": 1.56, "top_and_bottom_have_opposite_spins": true}, "structure": {"cell": {"a": 5.279, "c": 11.569}, "sites": [["K", "2b", 0, 0, 0], ["Li", "2c", "1/3", "2/3", 0.25], ["Re", "2d", "2/3", "1/3", 0.25], ["F", "12i", 0.0113, 0.3693, 0.6566]], "relaxed_in": "r²SCAN", "starting_structure": "a calculated one from the Alexandria database"}, "ground_state": {"method": "r²SCAN", "program": "our DFT code", "energy_above_hull_meV_per_atom": 20, "magnetic_order": "ferromagnetic", "kind_of_order_is_decided_in_this_method": false}, "notes_on_the_results": {"notes": ["The highest energy at which K 3p holds most of the states is −12.28 eV, and the next band begins 5.00 eV above that.", "The remaining notes are on the crystal's structure and ground state.", "The magnetic order is undecided, since the lowest states are too close to rank with confidence.", "Without a U, the gap in r²SCAN of a compound with moments on an open d shell can be several times too narrow."]}, "run_times": {"this_property": ["Our DFT code, r²SCAN single point with density of states (18 atoms, 108 k-points, 720-point k-mesh for the density of states, spin-polarised): 37 s on 16 vCPUs (Intel Xeon)."]}}